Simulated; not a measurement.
{"formula": "Sm2(Se2O5)2(SeO3)", "space_group": "P2_1/c", "property": "electric field gradients and quadrupole couplings", "method": {"name": "r²SCAN+rVV10", "program": "our DFT code", "known_error": "In our tests on 74 crystals, 83 quadrupole couplings of various elements lay typically 10% from the measured ones, and within 25% four times in five, though small ones can be far off."}, "notes": ["The gradients are for atoms at rest. Vzz is the tensor's principal value of largest size. A coupling is the size of eQVzz/h, for the isotope's tabulated quadrupole moment Q (Stone, IAEA, INDC(NDS)-0833, 2021). A site's number counts its element's sites in the structure's order.", "Any hyperfine field from the 4f moments of Sm is left out.", "The remaining notes are on the crystal's structure and ground state.", "Sm is calculated as trivalent, with its 4f electrons held in the core, so their moment and levels are left out. Its PAW file is pslibrary's, regenerated with an added f projector that was set by agreement with VASP.", "Sm's empty 4f level may really lie below the conduction band, and narrow the gap.", "The gap in r²SCAN+rVV10 is usually too narrow, unless a real 4f level lies inside it."], "caution": "Some of these results are doubtful; see the notes after them.", "structure": {"cell": {"a": 9.931, "b": 10.144, "c": 12.819, "beta": 112.38}, "sites": [["Sm", "4e", 0.06, 0.1771, 0.4212], ["Sm", "4e", 0.1839, 0.7396, 0.4099], ["Se", "4e", 0.1071, 0.0875, 0.725], ["Se", "4e", 0.1569, 0.0598, 0.1802], ["Se", "4e", 0.3554, 0.7332, 0.1959], ["Se", "4e", 0.3642, 0.0842, 0.0395], ["Se", "4e", 0.4217, 0.0196, 0.6032], ["O", "4e", 0.0123, 0.5658, 0.9145], ["O", "4e", 0.0195, 0.6692, 0.7373], ["O", "4e", 0.0522, 0.178, 0.0917], ["O", "4e", 0.0946, 0.5718, 0.2642], ["O", "4e", 0.1826, 0.7441, 0.0973], ["O", "4e", 0.2054, 0.1196, 0.3096], ["O", "4e", 0.2028, 0.1291, 0.9443], ["O", "4e", 0.2888, 0.1294, 0.5602], ["O", "4e", 0.3323, 0.0961, 0.1704], ["O", "4e", 0.3394, 0.7281, 0.8154], ["O", "4e", 0.3576, 0.5786, 0.5173], ["O", "4e", 0.3632, 0.5569, 0.212], ["O", "4e", 0.3729, 0.6043, 0.0102]], "relaxed_in": "r²SCAN+rVV10", "starting_structure": "a calculated one from the Materials Project"}, "values": {"sites": {"Sm1": {"Vzz_1e21_V_per_m2": null}, "Sm2": {"Vzz_1e21_V_per_m2": null}, "Se1": {"Vzz_1e21_V_per_m2": -36.9, "asymmetry": 0.11}, "Se2": {"Vzz_1e21_V_per_m2": -37.3, "asymmetry": 0.45}, "Se3": {"Vzz_1e21_V_per_m2": -38.1, "asymmetry": 0.25}, "Se4": {"Vzz_1e21_V_per_m2": -38.5, "asymmetry": 0.43}, "Se5": {"Vzz_1e21_V_per_m2": -38.3, "asymmetry": 0.47}, "O1": {"Vzz_1e21_V_per_m2": 13.3, "asymmetry": 0.07, "Vzz_axis": "towards a neighbouring Se", "isotope": "17O", "quadrupole_coupling_size_MHz": 8.24, "highest_NQR_line_MHz": 2.47}, "O2": {"Vzz_1e21_V_per_m2": 13.7, "asymmetry": 0.05, "Vzz_axis": "towards a neighbouring Se", "isotope": "17O", "quadrupole_coupling_size_MHz": 8.47, "highest_NQR_line_MHz": 2.54}, "O3": {"Vzz_1e21_V_per_m2": 13.2, "asymmetry": 0.19, "Vzz_axis": "towards a neighbouring Se", "isotope": "17O", "quadrupole_coupling_size_MHz": 8.19, "highest_NQR_line_MHz": 2.44}, "O4": {"Vzz_1e21_V_per_m2": 13.7, "asymmetry": 0.23, "Vzz_axis": "towards a neighbouring Se", "isotope": "17O", "quadrupole_coupling_size_MHz": 8.49, "highest_NQR_line_MHz": 2.52}, "O5": {"Vzz_1e21_V_per_m2": 13.6, "asymmetry": 0.06, "Vzz_axis": "towards a neighbouring Se", "isotope": "17O", "quadrupole_coupling_size_MHz": 8.44, "highest_NQR_line_MHz": 2.53}, "O6": {"Vzz_1e21_V_per_m2": 14.5, "asymmetry": 0.16, "Vzz_axis": "towards a neighbouring Se", "isotope": "17O", "quadrupole_coupling_size_MHz": 8.95, "highest_NQR_line_MHz": 2.67}, "O7": {"Vzz_1e21_V_per_m2": 13.7, "asymmetry": 0.24, "Vzz_axis": "towards a neighbouring Se", "isotope": "17O", "quadrupole_coupling_size_MHz": 8.51, "highest_NQR_line_MHz": 2.52}, "O8": {"Vzz_1e21_V_per_m2": 13.0, "asymmetry": 0.22, "Vzz_axis": "towards a neighbouring Se", "isotope": "17O", "quadrupole_coupling_size_MHz": 8.05, "highest_NQR_line_MHz": 2.39}, "O9": {"Vzz_1e21_V_per_m2": 14.5, "asymmetry": 0.77, "Vzz_axis": "at 27° to its shortest bond (to Se)", "isotope": "17O", "quadrupole_coupling_size_MHz": 8.98, "highest_NQR_line_MHz": 2.47}, "O10": {"Vzz_1e21_V_per_m2": 13.7, "asymmetry": 0.21, "Vzz_axis": "towards a neighbouring Se", "isotope": "17O", "quadrupole_coupling_size_MHz": 8.47, "highest_NQR_line_MHz": 2.52}, "O11": {"Vzz_1e21_V_per_m2": 13.4, "asymmetry": 0.17, "Vzz_axis": "towards a neighbouring Se", "isotope": "17O", "quadrupole_coupling_size_MHz": 8.31, "highest_NQR_line_MHz": 2.48}, "O12": {"Vzz_1e21_V_per_m2": -13.8, "asymmetry": 0.82, "Vzz_axis": "at 89° to its shortest bond (to Se)", "isotope": "17O", "quadrupole_coupling_size_MHz": 8.53, "highest_NQR_line_MHz": 2.32}, "O13": {"Vzz_1e21_V_per_m2": 13.2, "asymmetry": 0.21, "Vzz_axis": "towards a neighbouring Se", "isotope": "17O", "quadrupole_coupling_size_MHz": 8.17, "highest_NQR_line_MHz": 2.43}}}, "ground_state": {"method": "r²SCAN+rVV10", "program": "our DFT code", "energy_above_hull_meV_per_atom": 0, "magnetic_order_without_4f_moments": "none"}, "notes_on_the_results": {"notes": ["In 10²¹ V/m², Vzz comes out as +8.56 (asymmetry 0.64) at Sm1 and +13.5 (asymmetry 0.42) at Sm2. That isn't given as a value, since the 4f electrons are frozen as a round shell, which leaves out their own gradient.", "By Löwdin's projections, O12's p orbital along the axis of Vzz holds 1.87 electrons, and the two across it 1.50 each on average; O6's p orbital along the axis of Vzz holds 1.38 electrons, and the two across it 1.78 each on average; O9's p orbital along the axis of Vzz holds 1.35 electrons, and the two across it 1.77 each on average. These counts move charge from anions to cations, so they compare only between sites with like neighbours, and to about 0.03 electron. In our tests such counts followed large changes of a gradient, but not always those of about 10%.", "Where the asymmetry is near 1, Vzz's sign and axis say little."]}, "run_times": {"this_property": ["Our DFT code, r²SCAN+rVV10 single point with electric field gradients (80 atoms, 36 k-points): 2.2 min on 16 vCPUs (Intel Xeon).", "Our DFT code, r²SCAN+rVV10 single point (80 atoms, 36 k-points): 4.4 min on 16 vCPUs (Intel Xeon).", "Together these used 1.7 vCPU-hours."]}}